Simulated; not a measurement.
{"title": "Electromigration barriers: the Si vacancy on RuSi(111)", "crystal": {"formula": "RuSi", "structure": "CsCl type", "space group": "Pm-3m (221)", "r²SCAN conventional cell's edges in Å, and its angles": [2.914, 2.914, 2.914, 90.0, 90.0, 90.0]}, "face": "An ideal cut, bare and relaxed, with no search for a reconstruction or segregation. It has Si outermost. Of this plane's 2 ideal cuts it's the lowest in r²SCAN, at the exact composition. Those cuts are all between whole layers. A face with only part of its top layer wasn't among them, and can be lower.", "method": "Plane-wave PAW DFT, in a periodic slab of 99 atoms, 8.3 Å thick, with its lowest layers held, about 15 Å of vacuum and a dipole correction, at the perfect crystal's lattice at 0 K, with no spin–orbit coupling or zero-point energy. The learned potential PET-MAD proposed the starting structures, and gives none of the values. Structures and vibrations are r²SCAN's, without spin, with 0.25 eV of Gaussian smearing and k-points about 0.25 Å⁻¹ apart. Energies are single points on an interpolated mesh that is twice as fine, extrapolated from 0.15 eV of smearing to none, each with a search for lower electronic and magnetic states at 0.29 Å⁻¹. PBEsol and RPBE take those structures, scaled to their own volumes of the crystal. The smooth cutoff's middle is 450 eV in r²SCAN and 360 eV in the others. The vibrations of form 2 were run separately, in 2 minutes on an H100, and aren't among its listed runs.", "lab_check": "This method missed its lab check. The main method differed from 11 measured barriers of a metal's own adatom, on faces of Al, Cu, Ir, Rh and W, by 22% on average (9 too high), and gave no value for 1 more. Our limit for passing is 20%. Vacancies, formation energies and compounds' faces are unchecked.", "our_tests": "In r²SCAN, on pure metals, larger slabs moved 47 defects' easiest barriers on average by 5% of their mean size (0.29 eV at most, and 8 by over 10%), their formation energies by 10% (0.22 eV, and 22), and 39 activation energies by 4% (0.28 eV, and 7). Denser k-points moved barriers and activation energies by under 1% on average, and δD's prefactor by up to twofold. Compounds' faces weren't tested so. A search can miss a lower form or route. ", "about": "As this defect travels it carries 1 Si atom the other way. A migration barrier is the highest saddle of the lowest route found on which the defect advances without end, over the lowest form that has the same atoms, which needn't lie on that route. How much it carries depends on its number too, so the activation energy adds its formation energy, with atoms taken from or given to the bulk. That is an effective energy at 300 °C, with the chemical potentials that the bulk's single defects set at the exact composition. δD is its number per area in equilibrium, with its vibrations' entropy, times its diffusion coefficient and an atom's volume, on a terrace with no steps or thermal expansion. Neither δD nor the activation energy is given where it forms for under 0.15 eV in this slab, since a face with so cheap a defect wouldn't stay as it was cut. Rates are from classical harmonic transition-state theory, with the forms in equilibrium with each other, and are poor for barriers under about 0.15 eV. All methods use r²SCAN's vibrations of all the free atoms, in which any mode under 1.0 THz counts as that, but for a saddle's unstable one. Diffusion is that of a walk on the listed hops. A hop with no prefactor of its own takes that of r²SCAN's limiting one, and a form with no vibrations of its own takes the entropy of r²SCAN's lowest. The walk's count of parallel paths can be threefold off. The temperatures stand for a working chip, an accelerated test and the hottest step in making its wiring, at zero pressure. The current's force isn't calculated here. Lengths are in Å, volumes in Å³, charges in e and moments in μB. Bader charges are rough, and are left out where the program found their basins unstable.", "search": {"about": "The potential tried hops of near atoms of either element into an empty site, and of two in a chain where one alone fell back. The defect had to stay within about 5 Å across, with at most three further misplaced atoms or empty sites, and no deeper than 1.6 Å. It sought no saddle over 7 eV. r²SCAN screened the likely hops by single points, and refined the lowest routes by climbing-image elastic bands.", "on the potential": {"forms": 7, "elastic bands": 12}, "in r²SCAN": {"single points": 5, "relaxations": 2, "elastic bands": 1}}, "supercell": [[6.181, 10.7058, 0.0], [-6.181, 10.7058, 0.0], [0.0, 0.0, 23.0]], "top layers of the clean face, in r²SCAN": {"Si": {"mean Bader charge": 0.56}, "Ru": {"mean Bader charge": -0.93}}, "forms, with energies over each method's lowest": [{"form": 1, "energy, eV": {"r²SCAN": 0.0, "PBEsol": 0.0, "RPBE": 0.0}, "in r²SCAN": {"parts": [{"part": "Si vacancy", "site's depth under the top": 0.0, "neighbours": {"Ru": "1 at 2.46, 3 at 2.56", "Si": "3 at 2.78"}, "neighbours in the perfect cell": {"Ru": "1 at 2.48, 3 at 2.52", "Si": "3 at 2.76"}, "neighbours' mean Bader charges": {"Ru": -0.8, "Si": 0.6}}], "structure": {"elements, in order": "Si27Ru18Si26Ru27", "positions": [[-4.1207, 7.1372, 6.5], [0.0, 9.5163, 8.1823], [-2.0603, 8.3267, 9.8645], [-2.0603, 10.7058, 6.5], [2.0603, 13.0849, 8.1823], [0.0, 11.8953, 9.8645], [0.0, 14.2744, 6.5], [-2.0603, 5.9477, 8.1823], [2.0603, 15.4639, 9.8645], [-2.0603, 3.5686, 6.5], [2.0603, 5.9477, 8.1823], [0.0, 4.7581, 9.8645], [0.0, 7.1372, 6.5], [4.1207, 9.5163, 8.1823], [2.0603, 8.3267, 9.8645], [2.0603, 10.7058, 6.5], [0.0, 2.3791, 8.1823], [4.1207, 11.8953, 9.8645], [0.0, 0.0, 6.5], [-2.0603, 13.0849, 8.1823], [-4.1207, 11.8953, 9.8645], [2.0603, 3.5686, 6.5], [0.0, 16.6535, 8.1823], [-2.0603, 15.4639, 9.8645], [4.1207, 7.1372, 6.5], [-4.1207, 9.5163, 8.1823], [0.0, 19.0325, 9.8645], [-2.0603, 8.3267, 7.3411], [-4.1207, 7.1372, 9.0234], [0.0, 11.8953, 7.3411], [-2.0603, 10.7058, 9.0234], [2.0603, 15.4639, 7.3411], [0.0, 14.2744, 9.0234], [0.0, 4.7581, 7.3411], [-2.0603, 3.5686, 9.0234], [2.0603, 8.3267, 7.3411], [0.0, 7.1372, 9.0234], [4.1207, 11.8953, 7.3411], [2.0603, 10.7058, 9.0234], [-4.1207, 11.8953, 7.3411], [0.0, 0.0, 9.0234], [-2.0603, 15.4639, 7.3411], [2.0603, 3.5686, 9.0234], [0.0, 19.0325, 7.3411], [4.1207, 7.1372, 9.0234], [-4.1291, 7.1323, 11.5766], [-0.0363, 9.4953, 13.3259], [-2.0603, 10.7157, 11.5767], [2.0665, 13.0813, 13.417], [0.0032, 11.9689, 14.8151], [-0.0035, 14.2766, 11.5641], [-2.0604, 5.9895, 13.3268], [1.9987, 15.4244, 14.8152], [-2.0604, 3.5696, 11.589], [2.0289, 5.9657, 13.4031], [0.0618, 4.7184, 14.8153], [0.0085, 7.1323, 11.5767], [4.1207, 9.5234, 13.4174], [2.1254, 8.2926, 14.8151], [2.0595, 10.7052, 11.5891], [-0.0063, 2.3755, 13.4166], [4.1209, 11.8955, 14.8506], [0.0008, -0.0007, 11.5889], [-2.0604, 13.0487, 13.4028], [-4.1239, 11.9691, 14.8152], [2.0639, 3.5707, 11.5641], [0.0314, 16.6715, 13.4036], [-2.0605, 15.4638, 14.8186], [4.1207, 7.133, 11.564], [-4.0845, 9.4953, 13.3258], [-0.065, 18.9986, 14.815], [0.0042, 9.5187, 10.7058], [-2.0603, 8.3266, 12.3696], [-4.1567, 7.1165, 13.9903], [2.0704, 13.0791, 10.7062], [0.0163, 11.8947, 12.3573], [-2.0604, 10.7472, 13.9904], [-2.0603, 5.9428, 10.7057], [2.0691, 15.4504, 12.3571], [-0.0135, 14.2825, 13.9882], [2.0548, 5.9508, 10.7082], [-0.0089, 4.7445, 12.3573], [-2.0604, 3.5865, 14.0391], [4.1207, 9.5278, 10.706], [2.068, 8.3411, 12.3572], [0.036, 7.1165, 13.9904], [-0.0101, 2.3733, 10.7063], [4.1207, 11.895, 12.3858], [2.0445, 10.6967, 14.0397], [-2.0603, 13.0785, 10.7082], [-4.137, 11.8946, 12.3573], [0.0159, -0.0092, 14.0394], [0.0055, 16.6566, 10.708], [-2.0603, 15.4639, 12.347], [2.0739, 3.5766, 13.9881], [-4.1249, 9.5187, 10.7058], [-0.0076, 19.0469, 12.3571], [4.1207, 7.1213, 13.9881]]}}}, {"form": 2, "energy, eV": {"r²SCAN": 0.22, "PBEsol": 0.45, "RPBE": 0.36}, "in r²SCAN": {"parts": [{"part": "Si vacancy", "site's depth under the top": 1.4}], "its vibrations' entropy over form 1's, in k": 4.5, "its share of these defects at 300 °C": 0.5}}], "hops, with energies likewise": [{"hop": 1, "from form": 2, "to form": 1, "moves": ["Si goes 2.76 Å, from Si's site to Si's site"], "saddle, eV": {"r²SCAN": 0.53, "PBEsol": 0.69, "RPBE": 0.58}, "r²SCAN Vineyard prefactor from form 1, THz": 210.0}], "directions": {"in any direction": {"the hops in one period of r²SCAN's route, each in some orientation and sense": [1, 1], "limiting hop": {"r²SCAN": 1, "PBEsol": 1, "RPBE": 1}, "migration barrier, eV": {"r²SCAN": 0.53, "PBEsol": 0.69, "RPBE": 0.58, "spread": "0.16 eV, or 27% of their mean size"}, "activation energy, with its formation, eV": {"r²SCAN": 2.27, "PBEsol": 2.33, "RPBE": 2.0, "spread": "0.33 eV, or 15% of their mean size"}, "rates": {"r²SCAN unstable mode, i THz": 2.8, "r²SCAN Vineyard prefactor from form 1, in the fixed cell, THz": 210.0, "log10 of the passages over one such saddle each way, per second, over the number of defects in the lowest form": {"100 °C": {"r²SCAN": 7.2, "PBEsol": 5.0, "RPBE": 6.4, "spread": 2.2}, "300 °C": {"r²SCAN": 9.7, "PBEsol": 8.2, "RPBE": 9.2, "spread": 1.5}, "400 °C": {"r²SCAN": 10.4, "PBEsol": 9.1, "RPBE": 10.0, "spread": 1.3}}}, "log10 of the defect's own diffusion coefficient at 300 °C, in cm²/s": {"r²SCAN": -5.7, "PBEsol": -6.9, "RPBE": -5.9}, "log10 of δD, in cm³/s": {"100 °C": {"r²SCAN": -39.4, "PBEsol": -40.2, "RPBE": -35.7, "spread": 4.5}, "300 °C": {"r²SCAN": -28.7, "PBEsol": -29.2, "RPBE": -26.3, "spread": 2.9}, "400 °C": {"r²SCAN": -25.7, "PBEsol": -26.2, "RPBE": -23.7, "spread": 2.5}}, "limiting saddle, in r²SCAN": {"moving atoms": [{"element": "Si", "off the straight line": 0.35, "neighbours": {"Ru": "2 at 2.32, 1 at 2.50"}, "Bader charge": 0.54}], "structure": {"elements, in order": "Si27Ru18Si26Ru27", "positions": [[-4.1207, 7.1372, 6.5], [0.0, 9.5163, 8.1823], [-2.0603, 8.3267, 9.8645], [-2.0603, 10.7058, 6.5], [2.0603, 13.0849, 8.1823], [0.0, 11.8953, 9.8645], [0.0, 14.2744, 6.5], [-2.0603, 5.9477, 8.1823], [2.0603, 15.4639, 9.8645], [-2.0603, 3.5686, 6.5], [2.0603, 5.9477, 8.1823], [0.0, 4.7581, 9.8645], [0.0, 7.1372, 6.5], [4.1207, 9.5163, 8.1823], [2.0603, 8.3267, 9.8645], [2.0603, 10.7058, 6.5], [0.0, 2.3791, 8.1823], [4.1207, 11.8953, 9.8645], [0.0, 0.0, 6.5], [-2.0603, 13.0849, 8.1823], [-4.1207, 11.8953, 9.8645], [2.0603, 3.5686, 6.5], [0.0, 16.6535, 8.1823], [-2.0603, 15.4639, 9.8645], [4.1207, 7.1372, 6.5], [-4.1207, 9.5163, 8.1823], [0.0, 19.0325, 9.8645], [-2.0603, 8.3267, 7.3411], [-4.1207, 7.1372, 9.0234], [0.0, 11.8953, 7.3411], [-2.0603, 10.7058, 9.0234], [2.0603, 15.4639, 7.3411], [0.0, 14.2744, 9.0234], [0.0, 4.7581, 7.3411], [-2.0603, 3.5686, 9.0234], [2.0603, 8.3267, 7.3411], [0.0, 7.1372, 9.0234], [4.1207, 11.8953, 7.3411], [2.0603, 10.7058, 9.0234], [-4.1207, 11.8953, 7.3411], [0.0, 0.0, 9.0234], [-2.0603, 15.4639, 7.3411], [2.0603, 3.5686, 9.0234], [0.0, 19.0325, 7.3411], [4.1207, 7.1372, 9.0234], [-4.1146, 7.1407, 11.599], [-1.4619, 8.6724, 14.7597], [-2.0116, 10.6794, 11.6119], [2.057, 13.088, 13.4071], [-0.0052, 11.8573, 14.7675], [0.0041, 14.267, 11.5748], [-2.0698, 5.9501, 13.3746], [2.05, 15.431, 14.836], [-2.0645, 3.5652, 11.5727], [2.0952, 5.939, 13.3832], [0.0137, 4.7671, 14.8195], [0.0015, 7.1927, 11.612], [4.1217, 9.5119, 13.407], [2.0247, 8.3413, 14.7675], [2.0053, 10.674, 11.609], [-0.0035, 2.377, 13.3691], [4.0407, 11.8491, 14.8149], [-0.0049, -0.0019, 11.5727], [-2.0504, 13.1196, 13.3827], [-4.1062, 11.9027, 14.8195], [2.0581, 3.5674, 11.5658], [0.0226, 16.6666, 13.4085], [-2.0617, 15.4632, 14.8499], [4.1163, 7.1445, 11.5748], [-4.1233, 9.5068, 13.3753], [-0.0335, 19.04, 14.8359], [-0.0021, 9.5151, 10.6618], [-2.1087, 8.2989, 12.3725], [-4.1617, 7.1134, 14.0189], [2.0774, 13.0877, 10.6787], [0.0076, 11.9643, 12.3168], [-2.0922, 10.7767, 14.012], [-2.0596, 5.9484, 10.6914], [2.0628, 15.4559, 12.3522], [0.0009, 14.2853, 14.0056], [2.0566, 5.9336, 10.6868], [-0.0104, 4.7465, 12.3385], [-2.0583, 3.5595, 13.9997], [4.1317, 9.5296, 10.6787], [2.1238, 8.2989, 12.3169], [0.0452, 7.0743, 14.012], [-0.0096, 2.3735, 10.686], [4.1113, 11.8899, 12.3466], [2.048, 10.6987, 14.0082], [-2.0744, 13.0887, 10.6869], [-4.1361, 11.8923, 12.3386], [-0.0069, 0.0062, 13.9996], [0.0015, 16.6543, 10.7049], [-2.0612, 15.4634, 12.3579], [2.0557, 3.5659, 13.992], [-4.1197, 9.5166, 10.6914], [-0.0056, 19.0386, 12.3522], [4.1305, 7.1325, 14.0056]]}}}}, "for reference, copper's vacancy on (111), calculated alike": {"migration barrier, eV": {"r²SCAN": 0.74, "PBEsol": 0.75, "RPBE": 0.63}, "activation energy, with its formation, eV": {"r²SCAN": 1.61, "PBEsol": 1.68, "RPBE": 1.35}}, "doubts": ["Some of these results are doubtful; see the notes after them."], "notes_on_the_results": {"doubts": ["In r²SCAN the Si adatom on (111) forms for under 0.15 eV, so in equilibrium this face wouldn't stay as it was cut."]}, "run_times": ["r²SCAN relaxation of the crystal, and its stresses in each functional, in the DFT code (2 atoms): 18 s on 16 vCPUs (AMD EPYC).", "r²SCAN relaxation of the clean face in the DFT code (11 atoms): 10 s on 16 vCPUs (Intel Xeon).", "r²SCAN relaxation (99 atoms): 35 s on 16 vCPUs (Intel Xeon Platinum 8488C).", "r²SCAN single point, with a search for lower electronic states, in the DFT code, 4 runs (98 to 99 atoms): 251 to 692 s each on 16 vCPUs (AMD EPYC, AMD EPYC 9R45, Intel Xeon 6975P-C, Intel Xeon Platinum 8488C).", "PBEsol single point, with a search for lower electronic states, in the DFT code (99 atoms): 14 s on one H100.", "RPBE single point, with a search for lower electronic states, in the DFT code (99 atoms): 16 s on one H100.", "r²SCAN vibrations in the DFT code (99 atoms): 216 s on 16 vCPUs (AMD EPYC).", "search for forms and paths on a learned potential (98 atoms): 206 s on 16 vCPUs (Intel Xeon).", "r²SCAN single points on proposed structures in the DFT code (98 atoms): 105 s on 16 vCPUs (AMD EPYC).", "r²SCAN relaxation, 2 runs (98 atoms): 10 to 11 s each on one H100.", "r²SCAN climbing-image elastic band in the DFT code (98 atoms): 27 s on one H100.", "PBEsol single point, with a search for lower electronic states, in the DFT code, 3 runs (98 atoms): 220 to 225 s each on 16 vCPUs (AMD EPYC 9755).", "RPBE single point, with a search for lower electronic states, in the DFT code, 3 runs (98 atoms): 117 to 190 s each on 16 vCPUs (AMD EPYC, Intel Xeon).", "r²SCAN vibrations, for some of the atoms, in the DFT code, 4 runs (98 atoms): 58 to 89 s each on one H100.", "r²SCAN vibrations, for some of the atoms, in the DFT code (98 atoms): 2,788 s on 16 vCPUs (Intel Xeon)."]}